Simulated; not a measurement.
{"formula": "CdO", "space_group": "P6_3/mmc", "property": "electronic permittivity and Born charges", "method": {"name": "HSE06 perturbation theory, with the ions held, on the structure from r²SCAN", "program": "dft", "known_error": "In our tests of HSE06 on 19 crystals without moments, the electronic permittivity was typically 2% from the measured one, and at worst 35% too low."}, "notes": ["The indices and the reflectance, at normal incidence, hold well below the gap and above the vibrations, and the polarisability is by Clausius and Mossotti's relation. A single permittivity is a mean over directions, and the single index and the reflectance follow from the mean electronic permittivity. The principal indices are listed lowest first, and the birefringence is their spread.", "Tensors have x along a and y in the plane of a and b, and a Born tensor is that of the atom at its site's listed position, with a row for each direction of the field.", "The structure's stability wasn't tested in HSE06.", "The remaining notes are on the crystal's structure and ground state.", "The gap of an oxide of Zn, Cd, In or tetravalent Sn in r²SCAN is often half the real one."], "caution": "Some of these results are doubtful; see the notes after them.", "values": {"electronic_permittivity": 4.62, "refractive_index": 2.15, "principal_refractive_indices": [2.134, 2.134, 2.179], "birefringence": 0.044, "reflectance_below_the_gap": 0.133, "electronic_polarisability_Å3_per_formula_unit": 4.0, "electronic_permittivity_tensor": [[4.56, 0, 0], [0, 4.56, 0], [0, 0, 4.75]], "born_charges_e": [{"site": "Cd", "mean": 2.31, "tensor": [[2.24, 0, 0], [0, 2.24, 0], [0, 0, 2.45]]}, {"site": "O", "mean": -2.31, "tensor": [[-2.24, 0, 0], [0, -2.24, 0], [0, 0, -2.45]]}]}, "measured": ["Measured on CdO (Fm-3m): electronic permittivity 5.4.", "Measured on CdO (Fm-3m): refractive index 2.49 (at 671 nm, lithium light).", "Measured on CdO (NaCl type, Fm-3m): refractive index 2.49 (average over various wavelengths).", "Measured on CdO (phase not stated): refractive index 2.49 (lithium light)."], "structure": {"cell": {"a": 3.866, "c": 4.733}, "sites": [["Cd", "2c", "1/3", "2/3", 0.25], ["O", "2d", "1/3", "2/3", 0.75]], "relaxed_in": "r²SCAN", "starting_structure": "a calculated one from the Open Quantum Materials Database"}, "ground_state": {"method": "r²SCAN", "program": "dft", "energy_above_hull_meV_per_atom": 48, "magnetic_order": "none"}, "notes_on_the_results": {"notes": ["Where the gap without exact exchange is narrow or closed, as it is here, HSE06's electronic permittivity can be far off.", "The remaining notes are on the crystal's structure and ground state.", "The crystal lies 48 meV per atom above another structure of this formula, a measured one (COD 9006671) in space group Fm-3m."]}, "run_times": {"this_property": ["HSE06 single point (4 atoms, 180 k-points): 8 s on 16 vCPUs (AMD EPYC).", "HSE06 DFPT permittivity and Born charges with their ground state (4 atoms, 180 k-points, 800-point k-mesh for the field's response in a reduced basis, 1,960-point k-mesh for the sum of the electric susceptibility, 3×3×3 k-mesh for the exact exchange in that response): 2.8 min on 16 vCPUs (AMD EPYC).", "Together these used 47 vCPU-minutes."]}}